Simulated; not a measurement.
{"formula": "GeSi", "crystal": "ordered SiGe", "space_group": "F-43m", "property": "how much a point defect lowers the lattice thermal conductivity", "of": {"defect": "La on Ge's site", "site": "4a (0, 0, 0)", "charge": 0, "unpaired_electrons": 1, "masses_amu": {"La": 138.9, "Ge": 72.6}, "1e20_per_cm3_as_percent_of_the_atoms": 0.21}, "method": {"programs": "VASP 6.6.1, with our own scripts for the relaxations and force constants", "steps": ["The defect's spin and starting structure were taken from a separate search of ours in VASP, among several structures. By that search's energies in r²SCAN, set against HSE06's band edges, this is its stable charge for Fermi levels from 0.31 to 0.48 eV above the valence-band top, in a gap of 1.09 eV.", "The aim was to relax it in r²SCAN in supercells of 64 and 216 sites, and in HSE06 and PBEsol in 64, and to take its force constants from moving the nearby atoms by ±0.02 Å, for its scattering of phonons. The runs have a cutoff of 420 eV and one k-point, away from Γ, but for r²SCAN's relaxation in the small supercell, which has 4 symmetric ones."], "sites_in_the_supercells": {"small": 64, "large": 216}}, "no_result": "Its force constants in r²SCAN, in the small supercell, leave one distortion unstable, but relaxing along that gained under 1 meV. So either its well is too flat for these force constants to resolve, or the single k-point has softened it, and no harmonic scattering rates can be given.", "structure": {"host": {"cell_in_Å": {"r²SCAN": {"a": 5.553}, "HSE06": {"a": 5.546}, "PBEsol": {"a": 5.56}}, "sites_in_r²SCAN": [["Ge", "4a", 0.0, 0.0, 0.0], ["Si", "4c", 0.25, 0.25, 0.25]], "starting_structure": "a calculated one from the Materials Project"}}, "run_times": ["r²SCAN relaxation in VASP, 4 runs (64 atoms): 501 to 1,648 s each on 32 vCPUs (AMD EPYC, Intel Xeon).", "r²SCAN relaxation in VASP, 2 runs (64 atoms): 168 to 206 s each on 16 vCPUs (Intel Xeon).", "r²SCAN force constants in VASP, 5 runs (64 atoms): 437 to 10,063 s each on 16 vCPUs (AMD EPYC, Intel Xeon).", "the change in the force constants, and the supercell's stability: 2 s on 4 vCPUs (Intel Xeon)."]}